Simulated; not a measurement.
{"formula": "Ag2Pb5Cl12", "space_group": "C2/m", "property": "orbital make-up of the electronic states", "method": {"name": "r²SCAN+rVV10, with Löwdin's projections of the states", "program": "our DFT code", "known_error": "In our tests on 61 crystals, our DFT code and VASP agreed within 0.05 eV on a centre and 1 point on a share nine times in ten, but another choice of orbitals often changes a share by 10 to 60% of itself, and typically moves a centre by 0.1 eV, or by 0.3 for an early metal's d and 0.7 for a metal's p."}, "notes": ["Our DFT code projects the states on free atoms' orbitals, made orthogonal by Löwdin's method, and our own script averages over energy, so counts and shares are approximate.", "A shell's centre is the mean energy of the middle 80% of its filled states, over all its element's atoms, and its marks are the means around their 10% and 90% points. Its count includes its share of the bonds, so a formally empty shell has one too.", "Energies are from the valence-band top, and states are counted down to −12 eV, or −17 for Pb 6s, Pb 6p and Cl 3p. A shell may have gaps between its marks, so its centre is a mean and needn't be a level. Weight in a distant band can pull a mark far out, and the centre too.", "The shares of the highest filled and the lowest empty state are means over any states that are degenerate with them. Those within 0.3 eV can differ, since a flatter band nearby can outweigh that state.", "The rest of the states lies in shells that aren't named, such as most elements' outer s, or in no orbital, as between the atoms. Most metals' empty p shells aren't projected on, so their neighbours' counts and shares take in part of that weight.", "These states are calculated without spin–orbit coupling, which would split Pb 6p.", "The remaining notes are on the crystal's structure and ground state.", "r²SCAN+rVV10 puts Cu's and Ag's filled d levels too high, so such a compound's gap is typically 1 to 2 eV too narrow, and can close.", "With spin–orbit coupling a gap in r²SCAN+rVV10 is usually too narrow, so it needn't be nearer the real one than the gap without."], "values": {"filled_shells": {"Ag 4d": {"electrons_per_atom": 9.9, "centre_eV": -1.87, "lower_mark_eV": -3.5, "upper_mark_eV": -0.5}, "Pb 6s": {"electrons_per_atom": 2.0, "centre_eV": -7.11, "lower_mark_eV": -8.7, "upper_mark_eV": -1.8}, "Pb 6p": {"electrons_per_atom": 1.2, "centre_eV": null, "lower_mark_eV": null, "upper_mark_eV": -2.5}, "Cl 3p": {"electrons_per_atom": 5.5, "centre_eV": -2.98, "lower_mark_eV": -4.5, "upper_mark_eV": -1.3}}, "shares_within_0.3_eV_of_the_valence_band_top_percent": {"Cl 3p": 48, "Ag 4d": 45, "Pb 6s": 4, "Pb 6p": 1, "the rest": 2}, "shares_within_0.3_eV_of_the_conduction_band_bottom_percent": {"Pb 6p": 80, "Cl 3p": 7, "the rest": 13}, "shares_of_the_highest_filled_state_percent": {"Cl 3p": 49, "Ag 4d": 44, "Pb 6s": 4, "Pb 6p": 1, "the rest": 2}, "shares_of_the_lowest_empty_state_percent": {"Pb 6p": 82, "Cl 3p": 4, "Pb 6s": 1, "the rest": 14}}, "structure": {"cell": {"a": 16.049, "b": 7.36, "c": 9.383, "beta": 106.77}, "sites": [["Ag", "4g", 0, 0.2271, 0], ["Pb", "2c", 0, 0, 0.5], ["Pb", "4i", 0.308, 0, 0.6533], ["Pb", "4i", 0.3225, 0, 0.1581], ["Cl", "4i", 0.0341, 0, 0.8072], ["Cl", "4i", 0.4922, 0, 0.785], ["Cl", "8j", 0.1484, 0.2548, 0.5657], ["Cl", "8j", 0.1769, 0.2586, 0.1012]], "relaxed_in": "r²SCAN+rVV10", "starting_structure": "a calculated one from the Alexandria database"}, "ground_state": {"method": "r²SCAN+rVV10", "program": "our DFT code", "energy_above_hull_meV_per_atom": 60, "magnetic_order": "none"}, "notes_on_the_results": {"notes": ["Part of Pb 6p lies far down, among the s bands, which pull its lower mark down to −15.3 eV, and can pull its centre too, which comes out at −5.48 eV, so neither is given as a value."]}, "run_times": {"this_property": ["Our DFT code, r²SCAN+rVV10 single point with density of states (19 atoms, 48 k-points, 567-point k-mesh for the density of states): 38 s on 16 vCPUs (AMD EPYC)."]}}